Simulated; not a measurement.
{"formula": "CsZnMoF6", "space_group": "Imma", "property": "orbital make-up of the electronic states", "method": {"name": "r²SCAN+U (U = 2.7 eV on Mo), with Löwdin's projections of the states", "program": "our DFT code", "known_error": "In our tests on eleven compounds of Cr to Ni, VASP's U, which acts on other orbitals than our DFT code's, gave the d states 1 to 9 points more of the valence edge, in one made the lowest empty state another band's, and moved the d states' centre up by up to 0.4 eV and the anion's p down by up to 0.6 in the five where those were compared, while another choice of orbitals often changes a share by 10 to 60% of itself."}, "notes": ["Our DFT code projects the states on free atoms' orbitals, made orthogonal by Löwdin's method, and our own script averages over energy, so counts and shares are approximate.", "A shell's centre is the mean energy of the middle 80% of its filled states, over all its element's atoms, and its marks are the means around their 10% and 90% points. Its count includes its share of the bonds, so a formally empty shell has one too.", "What a shell has below the lowest energy that is counted, as in the 2s bands of N, O and F, is left out, so its count can be short.", "In our tests against measurement (in arXiv:1505.05245 and arXiv:2007.11150), r²SCAN put the d states of Zn and Cd 1.6 to 3.2 eV too high.", "Energies are from the valence-band top, and states are counted down to −12 eV, or −17 for Cs 5p and Zn 3d. A shell may have gaps between its marks, so its centre is a mean and needn't be a level. Weight in a distant band can pull a mark far out, and the centre too.", "The U lowers the filled states of the shell that it acts on and raises the empty ones, so these figures depend on its size.", "The shares of the highest filled and the lowest empty state are means over any states that are degenerate with them. Those within 0.3 eV can differ, since a flatter band nearby can outweigh that state.", "The rest of the states lies in shells that aren't named, such as most elements' outer s, or in no orbital, as between the atoms. At the lowest empty state it is so large that the named shells are a poor description. Most metals' empty p shells aren't projected on, so their neighbours' counts and shares take in part of that weight.", "The empty d shell of Cs isn't projected on, so the other atoms' shares take in part of that weight.", "These states are calculated without spin–orbit coupling, which would split Cs 5p.", "The remaining notes are on the crystal's structure and ground state.", "The gap in r²SCAN+U may be too narrow, but a U on Mo or W can also open a gap in a crystal that is really a metal.", "r²SCAN+U can choose the wrong magnetic order, or give one to a crystal that really has none."], "caution": "The crystal's structure or ground state is in some doubt; see the notes after the results.", "values": {"filled_shells": {"Cs 5p": {"electrons_per_atom": 6.0, "centre_eV": -7.34, "lower_mark_eV": -7.5, "upper_mark_eV": -6.6}, "Zn 3d": {"electrons_per_atom": 10.0, "centre_eV": -4.2, "lower_mark_eV": -6.0, "upper_mark_eV": -2.2}, "Mo 4d": {"electrons_per_atom": 3.8, "centre_eV": -2.63, "lower_mark_eV": -6.4, "upper_mark_eV": -0.2}, "F 2p": {"electrons_per_atom": 5.7, "centre_eV": -4.43, "lower_mark_eV": -6.3, "upper_mark_eV": -2.6}}, "shares_within_0.3_eV_of_the_valence_band_top_percent": {"Mo 4d": 65, "F 2p": 30, "Zn 3d": 1, "the rest": 3}, "shares_within_0.3_eV_of_the_conduction_band_bottom_percent": {"Mo 4d": 61, "F 2p": 8, "the rest": 31}, "shares_of_the_highest_filled_state_percent": {"Mo 4d": 62, "F 2p": 33, "Zn 3d": 2, "the rest": 3}, "shares_of_the_lowest_empty_state_percent": {"Mo 4d": 4, "F 2p": 2, "the rest": 95}, "other_spins_edge_below_the_valence_band_top_eV": 1.32, "other_spins_edge_above_the_conduction_band_bottom_eV": 0.19, "top_and_bottom_have_opposite_spins": false}, "structure": {"cell": {"a": 7.459, "b": 7.606, "c": 10.726}, "sites": [["Cs", "4e", 0, 0.25, 0.5964], ["Zn", "4c", 0.25, 0.25, 0.25], ["Mo", "4a", 0, 0, 0], ["F", "4e", 0, 0.25, 0.3057], ["F", "4e", 0, 0.25, 0.9198], ["F", "16j", 0.206, 0.0574, 0.1199]], "relaxed_in": "r²SCAN+U (U = 2.7 eV on Mo)", "starting_structure": "a calculated one from the Alexandria database"}, "ground_state": {"method": "r²SCAN+U", "program": "our DFT code", "energy_above_hull_meV_per_atom": 0, "magnetic_order": "ferromagnetic", "kind_of_order_is_decided_in_this_method": false}, "notes_on_the_results": {"notes": ["The highest energy at which Cs 5p holds most of the states is −7.10 eV, with no empty range between that and the next filled states.", "The remaining notes are on the crystal's structure and ground state.", "The magnetic order is undecided, since the lowest states are too close to rank with confidence.", "The gap depends on the order: in r²SCAN+U and on the same k-points, another state, with opposed spins and no net moment, has a gap that is 0.11 eV wider."]}, "run_times": {"this_property": ["Our DFT code, r²SCAN+U single point with density of states (18 atoms, 5×5×5 k-mesh, 11×11×11 k-mesh for the density of states, spin-polarised): 49 s on 16 vCPUs (AMD EPYC)."]}}